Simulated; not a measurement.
{"material": "amorphous Si₀.₉Zr₀.₁O₂ on 4H-SiC", "family": "amorphous insulators on GaN and silicon carbide", "design": {"channel": "4H-SiC", "host": "Si", "guest": "Zr", "share": 0.1, "nitrogen": 0}, "what": "one periodic stack of amorphous Si₀.₉Zr₀.₁O₂ and 4H-SiC(0001), with two interfaces", "formula": "Zr4C120H24O84Si152", "method": "Quenched from the melt with the learned potential PET-MAD, and partly relaxed in r²SCAN with the channel's inner planes held. The barriers use this stack's line-up, HSE06 edges for the channel, and dielectric-dependent PBE0 edges for the vibrating glass. The channel is two mirrored halves, whose backs are capped with hydrogen and face each other across a gap.", "check_against_measurements": {"summary": "Barriers for holes were compared with 18 photoemission values from three groups, mostly of simple oxides on GaN. A change of insulator within one group's values was 0.63 eV off, against 1.03 eV for predicting no change, but among the metal oxides alone it was hardly better than predicting no change. Barriers for electrons failed the same check (1.6 eV off, no better than no change), and oxynitrides, the interface's own dipole and the other properties are unchecked.", "properties": {"barrier for holes": {"bar": "missed, with an error in a change of 0.63 eV, where 0.5 was allowed and predicting no change gives 1.03", "least_change_taken_as_resolved": "0.65 eV"}}, "failed": {"barrier for electrons": "an error in a change of 1.63 eV, against a bar of 0.50 and 1.60 for predicting no change"}}, "known_limit": "Against 12 measured cases on GaN and SiC, ten of this method's conduction edges were within about 0.8 eV, as often high as low. MgO's was about 3 eV too low, and that of an oxide of Al and Ti 1.5 eV too high. So a change in the barrier for electrons between insulators was no better than predicting none.", "caveats": ["By our own rule, a cell is partly crystallised if its cations' strongest Bragg peak is over half a perfect crystal's. Glassy ones have 0.15 to 0.4 of it, and some lie between.", "The hybrid's gaps of these glasses can miss those of real films by about 2 eV either way. Silica's is 9.9 eV against a measured 8.9 (Afanas'ev and Stesmans, 2000), and MgO's barriers on GaN are 2.3 eV for holes and 0.1 for electrons, against a measured 1.2 and 2.8 (Supardan and colleagues, 2019)."], "against_photoemission": "This very pair wasn't compared. In the check's SiO₂ on 4H-SiC, the insulator's conduction edge over the channel's valence edge is 0.13 eV above one group's measured value, and the barrier for holes is 0.88 eV above one group's measured value. This design may miss by another amount.", "quench_ps": 13.8, "partly_crystallised": false, "strongest_bragg_peak_of_the_cations": 0.229, "barriers_ev": {"electrons": 3.239, "holes": 3.015}, "r2scan_gap_at_one_k_point_ev": 2.432, "largest_force_left_ev_angstrom": 0.08, "structure_from_learned_potential": {"lattice_angstrom": [[9.228, 5.328, 0.0], [-9.228, 5.328, 0.0], [0.0, 0.0, 46.447]], "sites_fractional": [["Si", 0.9974, 0.5051, 0.5894], ["Si", 0.1626, 0.8352, 0.5896], ["Si", 0.995, 0.0043, 0.5897], ["Si", 0.1672, 0.3406, 0.5902], ["Si", 0.3335, 0.6729, 0.5876], ["Si", 0.3226, 0.1661, 0.5913], ["Si", 0.4954, 0.5028, 0.5876], ["Si", 0.6701, 0.8432, 0.5912], ["Si", 0.5002, 0.0093, 0.5927], ["Si", 0.6621, 0.3458, 0.5917], ["Si", 0.8345, 0.6732, 0.5883], ["Si", 0.8325, 0.1685, 0.5911], ["C", 0.1653, 0.6702, 0.5757], ["C", 0.3313, 0.003, 0.578], ["C", 0.1622, 0.1716, 0.5768], ["C", 0.332, 0.5043, 0.575], ["C", 0.502, 0.8423, 0.5777], ["C", 0.493, 0.3339, 0.5769], ["C", 0.6646, 0.6711, 0.5775], ["C", 0.831, 0.0045, 0.5752], ["C", 0.6666, 0.1763, 0.5791], ["C", 0.83, 0.5034, 0.5759], ["C", 0.9997, 0.8399, 0.5756], ["C", 0.9987, 0.3375, 0.5779], ["Si", 0.1662, 0.6672, 0.5354], ["Si", 0.3331, 0.0004, 0.5365], ["Si", 0.1658, 0.1675, 0.536], ["Si", 0.3329, 0.5001, 0.5349], ["Si", 0.5011, 0.836, 0.5363], ["Si", 0.4986, 0.3328, 0.5358], ["Si", 0.6665, 0.6679, 0.5358], ["Si", 0.8328, 0.0007, 0.5355], ["Si", 0.6667, 0.1686, 0.5369], ["Si", 0.8325, 0.4998, 0.5356], ["Si", 0.0002, 0.8347, 0.5354], ["Si", 0.9996, 0.3336, 0.5363], ["C", 0.1667, 0.5, 0.5224], ["C", 0.3333, 0.8333, 0.5224], ["C", 0.1667, 1.0, 0.5224], ["C", 0.3333, 0.3333, 0.5224], ["C", 0.5, 0.6667, 0.5224], ["C", 0.5, 0.1667, 0.5224], ["C", 0.6667, 0.5, 0.5224], ["C", 0.8333, 0.8333, 0.5224], ["C", 0.6667, 1.0, 0.5224], ["C", 0.8333, 0.3333, 0.5224], ["C", 0.0, 0.6667, 0.5224], ["C", 0.0, 0.1667, 0.5224], ["Si", 0.1667, 0.5, 0.4816], ["Si", 0.3333, 0.8333, 0.4816], ["Si", 0.1667, 1.0, 0.4816], ["Si", 0.3333, 0.3333, 0.4816], ["Si", 0.5, 0.6667, 0.4816], ["Si", 0.5, 0.1667, 0.4816], ["Si", 0.6667, 0.5, 0.4816], ["Si", 0.8333, 0.8333, 0.4816], ["Si", 0.6667, 1.0, 0.4816], ["Si", 0.8333, 0.3333, 0.4816], ["Si", 0.0, 0.6667, 0.4816], ["Si", 0.0, 0.1667, 0.4816], ["C", 0.1667, 0.6667, 0.468], ["C", 0.3333, 0.0, 0.468], ["C", 0.1667, 0.1667, 0.468], ["C", 0.3333, 0.5, 0.468], ["C", 0.5, 0.8333, 0.468], ["C", 0.5, 0.3333, 0.468], ["C", 0.6667, 0.6667, 0.468], ["C", 0.8333, 0.0, 0.468], ["C", 0.6667, 0.1667, 0.468], ["C", 0.8333, 0.5, 0.468], ["C", 0.0, 0.8333, 0.468], ["C", 0.0, 0.3333, 0.468], ["Si", 0.1667, 0.6667, 0.4274], ["Si", 0.3333, 0.0, 0.4274], ["Si", 0.1667, 0.1667, 0.4274], ["Si", 0.3333, 0.5, 0.4274], ["Si", 0.5, 0.8333, 0.4274], ["Si", 0.5, 0.3333, 0.4274], ["Si", 0.6667, 0.6667, 0.4274], ["Si", 0.8333, 0.0, 0.4274], ["Si", 0.6667, 0.1667, 0.4274], ["Si", 0.8333, 0.5, 0.4274], ["Si", 0.0, 0.8333, 0.4274], ["Si", 0.0, 0.3333, 0.4274], ["C", 1.0, 0.5, 0.4139], ["C", 0.1667, 0.8333, 0.4139], ["C", 0.0, 0.0, 0.4139], ["C", 0.1667, 0.3333, 0.4139], ["C", 0.3333, 0.6667, 0.4139], ["C", 0.3333, 0.1667, 0.4139], ["C", 0.5, 0.5, 0.4139], ["C", 0.6667, 0.8333, 0.4139], ["C", 0.5, 1.0, 0.4139], ["C", 0.6667, 0.3333, 0.4139], ["C", 0.8333, 0.6667, 0.4139], ["C", 0.8333, 0.1667, 0.4139], ["Si", 1.0, 0.5, 0.3732], ["Si", 0.1667, 0.8333, 0.3732], ["Si", 0.0, 0.0, 0.3732], ["Si", 0.1667, 0.3333, 0.3732], ["Si", 0.3333, 0.6667, 0.3732], ["Si", 0.3333, 0.1667, 0.3732], ["Si", 0.5, 0.5, 0.3732], ["Si", 0.6667, 0.8333, 0.3732], ["Si", 0.5, 1.0, 0.3732], ["Si", 0.6667, 0.3333, 0.3732], ["Si", 0.8333, 0.6667, 0.3732], ["Si", 0.8333, 0.1667, 0.3732], ["C", 0.1667, 0.6667, 0.3596], ["C", 0.3333, 0.0, 0.3596], ["C", 0.1667, 0.1667, 0.3596], ["C", 0.3333, 0.5, 0.3596], ["C", 0.5, 0.8333, 0.3596], ["C", 0.5, 0.3333, 0.3596], ["C", 0.6667, 0.6667, 0.3596], ["C", 0.8333, 0.0, 0.3596], ["C", 0.6667, 0.1667, 0.3596], ["C", 0.8333, 0.5, 0.3596], ["C", 0.0, 0.8333, 0.3596], ["C", 0.0, 0.3333, 0.3596], ["H", 0.1667, 0.6667, 0.3366], ["H", 0.3333, 0.0, 0.3366], ["H", 0.1667, 0.1667, 0.3366], ["H", 0.3333, 0.5, 0.3366], ["H", 0.5, 0.8333, 0.3366], ["H", 0.5, 0.3333, 0.3366], ["H", 0.6667, 0.6667, 0.3366], ["H", 0.8333, 0.0, 0.3366], ["H", 0.6667, 0.1667, 0.3366], ["H", 0.8333, 0.5, 0.3366], ["H", 0.0, 0.8333, 0.3366], ["H", 0.0, 0.3333, 0.3366], ["Si", 0.0012, 0.4987, 0.9998], ["Si", 0.1779, 0.8463, 0.9966], ["Si", 0.0013, 0.0034, 0.9994], ["Si", 0.1678, 0.3345, 0.0003], ["Si", 0.3358, 0.6688, 0.0007], ["Si", 0.3417, 0.1776, 0.0013], ["Si", 0.5036, 0.5051, 0.9991], ["Si", 0.6671, 0.8337, 0.0008], ["Si", 0.5052, 0.9982, 0.0016], ["Si", 0.6671, 0.3312, 0.0008], ["Si", 0.8374, 0.6676, 0.9964], ["Si", 0.8332, 0.1664, 0.9996], ["C", 0.1686, 0.6721, 0.0116], ["C", 0.3397, 0.0063, 0.0129], ["C", 0.1691, 0.1682, 0.0133], ["C", 0.3352, 0.5014, 0.0132], ["C", 0.5012, 0.8318, 0.0156], ["C", 0.5061, 0.3413, 0.0145], ["C", 0.6724, 0.6687, 0.0123], ["C", 0.8347, 0.0006, 0.0133], ["C", 0.6688, 0.1667, 0.0142], ["C", 0.8348, 0.5014, 0.0122], ["C", 0.0046, 0.8354, 0.0107], ["C", 0.001, 0.3329, 0.0137], ["Si", 0.1669, 0.6683, 0.0534], ["Si", 0.3339, 0.0006, 0.054], ["Si", 0.1667, 0.1668, 0.0542], ["Si", 0.3338, 0.5003, 0.0541], ["Si", 0.5002, 0.8329, 0.0551], ["Si", 0.5012, 0.3352, 0.0546], ["Si", 0.6681, 0.6667, 0.0536], ["Si", 0.8335, 0.0001, 0.0541], ["Si", 0.6671, 0.1666, 0.0545], ["Si", 0.8334, 0.5007, 0.0536], ["Si", 0.0007, 0.8332, 0.053], ["Si", 0.9999, 0.3331, 0.0542], ["C", 0.1667, 0.5, 0.0676], ["C", 0.3333, 0.8333, 0.0676], ["C", 0.1667, 1.0, 0.0676], ["C", 0.3333, 0.3333, 0.0676], ["C", 0.5, 0.6667, 0.0676], ["C", 0.5, 0.1667, 0.0676], ["C", 0.6667, 0.5, 0.0676], ["C", 0.8333, 0.8333, 0.0676], ["C", 0.6667, 1.0, 0.0676], ["C", 0.8333, 0.3333, 0.0676], ["C", 0.0, 0.6667, 0.0676], ["C", 0.0, 0.1667, 0.0676], ["Si", 0.1667, 0.5, 0.1084], ["Si", 0.3333, 0.8333, 0.1084], ["Si", 0.1667, 1.0, 0.1084], ["Si", 0.3333, 0.3333, 0.1084], ["Si", 0.5, 0.6667, 0.1084], ["Si", 0.5, 0.1667, 0.1084], ["Si", 0.6667, 0.5, 0.1084], ["Si", 0.8333, 0.8333, 0.1084], ["Si", 0.6667, 1.0, 0.1084], ["Si", 0.8333, 0.3333, 0.1084], ["Si", 0.0, 0.6667, 0.1084], ["Si", 0.0, 0.1667, 0.1084], ["C", 0.1667, 0.6667, 0.122], ["C", 0.3333, 0.0, 0.122], ["C", 0.1667, 0.1667, 0.122], ["C", 0.3333, 0.5, 0.122], ["C", 0.5, 0.8333, 0.122], ["C", 0.5, 0.3333, 0.122], ["C", 0.6667, 0.6667, 0.122], ["C", 0.8333, 0.0, 0.122], ["C", 0.6667, 0.1667, 0.122], ["C", 0.8333, 0.5, 0.122], ["C", 0.0, 0.8333, 0.122], ["C", 0.0, 0.3333, 0.122], ["Si", 0.1667, 0.6667, 0.1626], ["Si", 0.3333, 0.0, 0.1626], ["Si", 0.1667, 0.1667, 0.1626], ["Si", 0.3333, 0.5, 0.1626], ["Si", 0.5, 0.8333, 0.1626], ["Si", 0.5, 0.3333, 0.1626], ["Si", 0.6667, 0.6667, 0.1626], ["Si", 0.8333, 0.0, 0.1626], ["Si", 0.6667, 0.1667, 0.1626], ["Si", 0.8333, 0.5, 0.1626], ["Si", 0.0, 0.8333, 0.1626], ["Si", 0.0, 0.3333, 0.1626], ["C", 1.0, 0.5, 0.1761], ["C", 0.1667, 0.8333, 0.1761], ["C", 0.0, 0.0, 0.1761], ["C", 0.1667, 0.3333, 0.1761], ["C", 0.3333, 0.6667, 0.1761], ["C", 0.3333, 0.1667, 0.1761], ["C", 0.5, 0.5, 0.1761], ["C", 0.6667, 0.8333, 0.1761], ["C", 0.5, 1.0, 0.1761], ["C", 0.6667, 0.3333, 0.1761], ["C", 0.8333, 0.6667, 0.1761], ["C", 0.8333, 0.1667, 0.1761], ["Si", 1.0, 0.5, 0.2168], ["Si", 0.1667, 0.8333, 0.2168], ["Si", 0.0, 0.0, 0.2168], ["Si", 0.1667, 0.3333, 0.2168], ["Si", 0.3333, 0.6667, 0.2168], ["Si", 0.3333, 0.1667, 0.2168], ["Si", 0.5, 0.5, 0.2168], ["Si", 0.6667, 0.8333, 0.2168], ["Si", 0.5, 1.0, 0.2168], ["Si", 0.6667, 0.3333, 0.2168], ["Si", 0.8333, 0.6667, 0.2168], ["Si", 0.8333, 0.1667, 0.2168], ["C", 0.1667, 0.6667, 0.2304], ["C", 0.3333, 0.0, 0.2304], ["C", 0.1667, 0.1667, 0.2304], ["C", 0.3333, 0.5, 0.2304], ["C", 0.5, 0.8333, 0.2304], ["C", 0.5, 0.3333, 0.2304], ["C", 0.6667, 0.6667, 0.2304], ["C", 0.8333, 0.0, 0.2304], ["C", 0.6667, 0.1667, 0.2304], ["C", 0.8333, 0.5, 0.2304], ["C", 0.0, 0.8333, 0.2304], ["C", 0.0, 0.3333, 0.2304], ["H", 0.1667, 0.6667, 0.2535], ["H", 0.3333, 0.0, 0.2535], ["H", 0.1667, 0.1667, 0.2535], ["H", 0.3333, 0.5, 0.2535], ["H", 0.5, 0.8333, 0.2535], ["H", 0.5, 0.3333, 0.2535], ["H", 0.6667, 0.6667, 0.2535], ["H", 0.8333, 0.0, 0.2535], ["H", 0.6667, 0.1667, 0.2535], ["H", 0.8333, 0.5, 0.2535], ["H", 0.0, 0.8333, 0.2535], ["H", 0.0, 0.3333, 0.2535], ["O", 0.9629, 0.6551, 0.6706], ["O", 0.4022, 0.7137, 0.7193], ["O", 0.1991, 0.0709, 0.9242], ["O", 0.254, 0.9925, 0.769], ["O", 0.4727, 0.8611, 0.6703], ["O", 0.8351, 0.9835, 0.7471], ["O", 0.5803, 0.2223, 0.7642], ["O", 0.8214, 0.1591, 0.9649], ["O", 0.5017, 0.8295, 0.9183], ["Zr", 0.7469, 0.4994, 0.862], ["Si", 0.8942, 0.6895, 0.9265], ["O", 0.9777, 0.0034, 0.6246], ["O", 0.22, 0.7485, 0.8539], ["O", 0.1398, 0.4738, 0.9207], ["O", 0.6759, 0.4302, 0.7067], ["Si", 0.0047, 0.4932, 0.9308], ["O", 0.3663, 0.2118, 0.9669], ["Si", 0.712, 0.9147, 0.772], ["Si", 0.3317, 0.5191, 0.6382], ["O", 0.5079, 0.9716, 0.9668], ["O", 0.1368, 0.8099, 0.6246], ["O", 0.2662, 0.876, 0.9046], ["Si", 0.6255, 0.8082, 0.9005], ["Si", 0.3689, 0.7098, 0.6857], ["Si", 0.9266, 0.4452, 0.7405], ["O", 0.3789, 0.1605, 0.7224], ["O", 0.6463, 0.3826, 0.6263], ["O", 0.5802, 0.7561, 0.7621], ["O", 0.7764, 0.9472, 0.9112], ["Si", 0.5061, 0.2523, 0.9458], ["O", 0.0854, 0.2812, 0.7338], ["Si", 0.2784, 0.9048, 0.8703], ["O", 0.1082, 0.3303, 0.7926], ["O", 0.0712, 0.9563, 0.8121], ["Si", 0.4612, 0.6354, 0.7413], ["O", 0.5311, 0.5632, 0.7206], ["O", 0.1677, 0.3336, 0.9655], ["O", 0.3644, 0.5651, 0.6711], ["Si", 0.2546, 0.1084, 0.7463], ["O", 0.5799, 0.6458, 0.9122], ["O", 0.0364, 0.1801, 0.92], ["O", 0.1011, 0.0216, 0.7299], ["Si", 0.1936, 0.3428, 0.7617], ["O", 0.2982, 0.1595, 0.6254], ["O", 0.9547, 0.8584, 0.9187], ["Si", 0.0631, 0.6445, 0.6956], ["O", 0.8331, 0.2889, 0.7965], ["O", 0.6513, 0.1067, 0.8953], ["O", 0.5037, 0.5145, 0.9639], ["Si", 0.0069, 0.4027, 0.7962], ["O", 0.4755, 0.498, 0.6253], ["Si", 0.6169, 0.1191, 0.862], ["O", 0.4389, 0.0153, 0.8583], ["O", 0.9948, 0.4814, 0.9655], ["Si", 0.1121, 0.8816, 0.7864], ["O", 0.6189, 0.8087, 0.8654], ["Zr", 0.5842, 0.2321, 0.7195], ["O", 0.339, 0.658, 0.6225], ["Si", 0.6678, 0.5761, 0.7036], ["O", 0.8522, 0.0174, 0.6752], ["O", 0.3283, 0.0199, 0.6673], ["O", 0.4484, 0.1003, 0.9299], ["O", 0.3273, 0.3999, 0.9182], ["Si", 0.0948, 0.6777, 0.83], ["O", 0.0229, 0.6489, 0.9241], ["Si", 0.9245, 0.7103, 0.739], ["O", 0.8889, 0.9272, 0.8524], ["O", 0.6309, 0.5447, 0.8438], ["O", 0.3531, 0.6858, 0.9653], ["O", 0.6703, 0.2843, 0.8539], ["Si", 0.7115, 0.198, 0.7722], ["O", 0.6518, 0.5797, 0.6683], ["Si", 0.4762, 0.0119, 0.6626], ["O", 0.6963, 0.8651, 0.6261], ["O", 0.3239, 0.5099, 0.7582], ["O", 0.8378, 0.664, 0.9607], ["O", 0.7378, 0.888, 0.8064], ["O", 0.2679, 0.2435, 0.7648], ["O", 0.5069, 0.0263, 0.6275], ["O", 0.2104, 0.6863, 0.6798], ["Si", 0.0327, 0.0223, 0.9308], ["O", 0.9931, 0.5262, 0.6243], ["Si", 0.7354, 0.9189, 0.841], ["O", 0.2064, 0.8826, 0.9613], ["Si", 0.8414, 0.0078, 0.6412], ["O", 0.4398, 0.3086, 0.6672], ["O", 0.0728, 0.7487, 0.7216], ["Si", 0.9895, 0.6689, 0.6369], ["O", 0.7102, 0.0583, 0.8434], ["Zr", 0.9829, 0.0896, 0.7125], ["O", 0.1472, 0.7615, 0.7998], ["O", 0.8517, 0.5411, 0.7487], ["Si", 0.4985, 0.8261, 0.9527], ["Si", 0.2778, 0.9772, 0.9313], ["O", 0.8043, 0.271, 0.7404], ["O", 0.9637, 0.8039, 0.7677], ["Si", 0.2886, 0.1486, 0.6616], ["Si", 0.0128, 0.8901, 0.8437], ["O", 0.5962, 0.1324, 0.6836], ["O", 0.8388, 0.1485, 0.6259], ["O", 0.0445, 0.4905, 0.7658], ["O", 0.872, 0.3578, 0.9151], ["O", 0.9962, 0.0126, 0.9646], ["O", 0.194, 0.3724, 0.6257], ["O", 0.7885, 0.5965, 0.9011], ["O", 0.1535, 0.1406, 0.6772], ["O", 0.036, 0.5072, 0.8243], ["O", 0.1573, 0.9548, 0.8635], ["O", 0.8118, 0.7178, 0.7163], ["Si", 0.4938, 0.4948, 0.9289], ["Si", 0.5644, 0.4364, 0.6488], ["O", 0.649, 0.308, 0.9658], ["O", 0.6422, 0.8267, 0.9658], ["O", 0.8519, 0.6752, 0.6232], ["O", 0.6508, 0.0279, 0.7743], ["Zr", 0.8041, 0.1465, 0.9223], ["Si", 0.1712, 0.3486, 0.9311], ["O", 0.9601, 0.7061, 0.842], ["O", 0.9928, 0.4816, 0.7084], ["O", 0.548, 0.3795, 0.9226]]}, "structure_after_r2scan": {"lattice_angstrom": [[9.228, 5.328, 0.0], [-9.228, 5.328, 0.0], [0.0, 0.0, 46.447]], "sites_fractional": [["Si", 0.997, 0.5005, 0.5893], ["Si", 0.1619, 0.8303, 0.59], ["Si", 0.9948, 0.9999, 0.5897], ["Si", 0.1667, 0.3356, 0.5901], ["Si", 0.3334, 0.6679, 0.588], ["Si", 0.322, 0.1605, 0.5912], ["Si", 0.4961, 0.4983, 0.5875], ["Si", 0.6692, 0.8388, 0.5911], ["Si", 0.4994, 0.003, 0.5926], ["Si", 0.6617, 0.3397, 0.5914], ["Si", 0.8343, 0.6687, 0.5888], ["Si", 0.8325, 0.1643, 0.5914], ["C", 0.1657, 0.6662, 0.5759], ["C", 0.3309, 0.9984, 0.578], ["C", 0.1622, 0.1674, 0.5768], ["C", 0.3323, 0.5002, 0.5751], ["C", 0.501, 0.8373, 0.5776], ["C", 0.4927, 0.3295, 0.5769], ["C", 0.6647, 0.6674, 0.5777], ["C", 0.8308, 0.0008, 0.5753], ["C", 0.6662, 0.1714, 0.5792], ["C", 0.8296, 0.4994, 0.5759], ["C", 0.9993, 0.8359, 0.5758], ["C", 0.9983, 0.3334, 0.5779], ["Si", 0.1665, 0.6668, 0.5356], ["Si", 0.3328, 0.9993, 0.5366], ["Si", 0.1656, 0.1667, 0.536], ["Si", 0.3329, 0.4995, 0.535], ["Si", 0.5008, 0.8349, 0.5363], ["Si", 0.4984, 0.3319, 0.5359], ["Si", 0.6666, 0.6673, 0.536], ["Si", 0.8327, 0.0001, 0.5356], ["Si", 0.6668, 0.1677, 0.537], ["Si", 0.8324, 0.4992, 0.5357], ["Si", 0.0002, 0.8341, 0.5356], ["Si", 0.9995, 0.3328, 0.5363], ["C", 0.1667, 0.5, 0.5224], ["C", 0.3333, 0.8333, 0.5224], ["C", 0.1667, 1.0, 0.5224], ["C", 0.3333, 0.3333, 0.5224], ["C", 0.5, 0.6667, 0.5224], ["C", 0.5, 0.1667, 0.5224], ["C", 0.6667, 0.5, 0.5224], ["C", 0.8333, 0.8333, 0.5224], ["C", 0.6667, 1.0, 0.5224], ["C", 0.8333, 0.3333, 0.5224], ["C", 0.0, 0.6667, 0.5224], ["C", 0.0, 0.1667, 0.5224], ["Si", 0.1667, 0.5, 0.4816], ["Si", 0.3333, 0.8333, 0.4816], ["Si", 0.1667, 1.0, 0.4816], ["Si", 0.3333, 0.3333, 0.4816], ["Si", 0.5, 0.6667, 0.4816], ["Si", 0.5, 0.1667, 0.4816], ["Si", 0.6667, 0.5, 0.4816], ["Si", 0.8333, 0.8333, 0.4816], ["Si", 0.6667, 1.0, 0.4816], ["Si", 0.8333, 0.3333, 0.4816], ["Si", 0.0, 0.6667, 0.4816], ["Si", 0.0, 0.1667, 0.4816], ["C", 0.1667, 0.6667, 0.468], ["C", 0.3333, 0.0, 0.468], ["C", 0.1667, 0.1667, 0.468], ["C", 0.3333, 0.5, 0.468], ["C", 0.5, 0.8333, 0.468], ["C", 0.5, 0.3333, 0.468], ["C", 0.6667, 0.6667, 0.468], ["C", 0.8333, 0.0, 0.468], ["C", 0.6667, 0.1667, 0.468], ["C", 0.8333, 0.5, 0.468], ["C", 0.0, 0.8333, 0.468], ["C", 0.0, 0.3333, 0.468], ["Si", 0.1667, 0.6667, 0.4274], ["Si", 0.3333, 0.0, 0.4274], ["Si", 0.1667, 0.1667, 0.4274], ["Si", 0.3333, 0.5, 0.4274], ["Si", 0.5, 0.8333, 0.4274], ["Si", 0.5, 0.3333, 0.4274], ["Si", 0.6667, 0.6667, 0.4274], ["Si", 0.8333, 0.0, 0.4274], ["Si", 0.6667, 0.1667, 0.4274], ["Si", 0.8333, 0.5, 0.4274], ["Si", 0.0, 0.8333, 0.4274], ["Si", 0.0, 0.3333, 0.4274], ["C", 1.0, 0.5, 0.4139], ["C", 0.1667, 0.8333, 0.4139], ["C", 0.0, 0.0, 0.4139], ["C", 0.1667, 0.3333, 0.4139], ["C", 0.3333, 0.6667, 0.4139], ["C", 0.3333, 0.1667, 0.4139], ["C", 0.5, 0.5, 0.4139], ["C", 0.6667, 0.8333, 0.4139], ["C", 0.5, 1.0, 0.4139], ["C", 0.6667, 0.3333, 0.4139], ["C", 0.8333, 0.6667, 0.4139], ["C", 0.8333, 0.1667, 0.4139], ["Si", 1.0, 0.5, 0.3732], ["Si", 0.1667, 0.8333, 0.3732], ["Si", 0.0, 0.0, 0.3732], ["Si", 0.1667, 0.3333, 0.3732], ["Si", 0.3333, 0.6667, 0.3732], ["Si", 0.3333, 0.1667, 0.3732], ["Si", 0.5, 0.5, 0.3732], ["Si", 0.6667, 0.8333, 0.3732], ["Si", 0.5, 1.0, 0.3732], ["Si", 0.6667, 0.3333, 0.3732], ["Si", 0.8333, 0.6667, 0.3732], ["Si", 0.8333, 0.1667, 0.3732], ["C", 0.1667, 0.6667, 0.3596], ["C", 0.3333, 0.0, 0.3596], ["C", 0.1667, 0.1667, 0.3596], ["C", 0.3333, 0.5, 0.3596], ["C", 0.5, 0.8333, 0.3596], ["C", 0.5, 0.3333, 0.3596], ["C", 0.6667, 0.6667, 0.3596], ["C", 0.8333, 0.0, 0.3596], ["C", 0.6667, 0.1667, 0.3596], ["C", 0.8333, 0.5, 0.3596], ["C", 0.0, 0.8333, 0.3596], ["C", 0.0, 0.3333, 0.3596], ["H", 0.1667, 0.6667, 0.3366], ["H", 0.3333, 0.0, 0.3366], ["H", 0.1667, 0.1667, 0.3366], ["H", 0.3333, 0.5, 0.3366], ["H", 0.5, 0.8333, 0.3366], ["H", 0.5, 0.3333, 0.3366], ["H", 0.6667, 0.6667, 0.3366], ["H", 0.8333, 0.0, 0.3366], ["H", 0.6667, 0.1667, 0.3366], ["H", 0.8333, 0.5, 0.3366], ["H", 0.0, 0.8333, 0.3366], ["H", 0.0, 0.3333, 0.3366], ["Si", 0.9996, 0.495, 1.0], ["Si", 0.1761, 0.842, 0.9969], ["Si", 0.9999, 0.9996, 0.9992], ["Si", 0.1668, 0.3313, 0.0004], ["Si", 0.3347, 0.6655, 0.0009], ["Si", 0.3396, 0.173, 0.0014], ["Si", 0.5018, 0.501, 0.9995], ["Si", 0.6665, 0.8308, 0.0011], ["Si", 0.5037, 0.9948, 0.0016], ["Si", 0.6649, 0.3272, 0.0009], ["Si", 0.8357, 0.6633, 0.9966], ["Si", 0.8324, 0.1637, 0.9998], ["C", 0.1672, 0.6686, 0.0116], ["C", 0.3383, 0.0028, 0.013], ["C", 0.1676, 0.1649, 0.0132], ["C", 0.3339, 0.4985, 0.0133], ["C", 0.5003, 0.8292, 0.0157], ["C", 0.5042, 0.3375, 0.0145], ["C", 0.6711, 0.6655, 0.0124], ["C", 0.8342, 0.9981, 0.0134], ["C", 0.6677, 0.1636, 0.0143], ["C", 0.8333, 0.4977, 0.0123], ["C", 0.0031, 0.8322, 0.0108], ["C", 0.0005, 0.3304, 0.0137], ["Si", 0.1666, 0.6676, 0.0534], ["Si", 0.3339, 0.0001, 0.054], ["Si", 0.1664, 0.1661, 0.054], ["Si", 0.3335, 0.4997, 0.0541], ["Si", 0.5, 0.8325, 0.0551], ["Si", 0.501, 0.3346, 0.0545], ["Si", 0.6679, 0.6661, 0.0536], ["Si", 0.8334, 0.9997, 0.054], ["Si", 0.6668, 0.1659, 0.0545], ["Si", 0.8329, 0.4999, 0.0535], ["Si", 0.0005, 0.8326, 0.0529], ["Si", 0.9998, 0.3324, 0.0541], ["C", 0.1667, 0.5, 0.0676], ["C", 0.3333, 0.8333, 0.0676], ["C", 0.1667, 1.0, 0.0676], ["C", 0.3333, 0.3333, 0.0676], ["C", 0.5, 0.6667, 0.0676], ["C", 0.5, 0.1667, 0.0676], ["C", 0.6667, 0.5, 0.0676], ["C", 0.8333, 0.8333, 0.0676], ["C", 0.6667, 1.0, 0.0676], ["C", 0.8333, 0.3333, 0.0676], ["C", 0.0, 0.6667, 0.0676], ["C", 0.0, 0.1667, 0.0676], ["Si", 0.1667, 0.5, 0.1084], ["Si", 0.3333, 0.8333, 0.1084], ["Si", 0.1667, 1.0, 0.1084], ["Si", 0.3333, 0.3333, 0.1084], ["Si", 0.5, 0.6667, 0.1084], ["Si", 0.5, 0.1667, 0.1084], ["Si", 0.6667, 0.5, 0.1084], ["Si", 0.8333, 0.8333, 0.1084], ["Si", 0.6667, 1.0, 0.1084], ["Si", 0.8333, 0.3333, 0.1084], ["Si", 0.0, 0.6667, 0.1084], ["Si", 0.0, 0.1667, 0.1084], ["C", 0.1667, 0.6667, 0.122], ["C", 0.3333, 0.0, 0.122], ["C", 0.1667, 0.1667, 0.122], ["C", 0.3333, 0.5, 0.122], ["C", 0.5, 0.8333, 0.122], ["C", 0.5, 0.3333, 0.122], ["C", 0.6667, 0.6667, 0.122], ["C", 0.8333, 0.0, 0.122], ["C", 0.6667, 0.1667, 0.122], ["C", 0.8333, 0.5, 0.122], ["C", 0.0, 0.8333, 0.122], ["C", 0.0, 0.3333, 0.122], ["Si", 0.1667, 0.6667, 0.1626], ["Si", 0.3333, 0.0, 0.1626], ["Si", 0.1667, 0.1667, 0.1626], ["Si", 0.3333, 0.5, 0.1626], ["Si", 0.5, 0.8333, 0.1626], ["Si", 0.5, 0.3333, 0.1626], ["Si", 0.6667, 0.6667, 0.1626], ["Si", 0.8333, 0.0, 0.1626], ["Si", 0.6667, 0.1667, 0.1626], ["Si", 0.8333, 0.5, 0.1626], ["Si", 0.0, 0.8333, 0.1626], ["Si", 0.0, 0.3333, 0.1626], ["C", 1.0, 0.5, 0.1761], ["C", 0.1667, 0.8333, 0.1761], ["C", 0.0, 0.0, 0.1761], ["C", 0.1667, 0.3333, 0.1761], ["C", 0.3333, 0.6667, 0.1761], ["C", 0.3333, 0.1667, 0.1761], ["C", 0.5, 0.5, 0.1761], ["C", 0.6667, 0.8333, 0.1761], ["C", 0.5, 1.0, 0.1761], ["C", 0.6667, 0.3333, 0.1761], ["C", 0.8333, 0.6667, 0.1761], ["C", 0.8333, 0.1667, 0.1761], ["Si", 1.0, 0.5, 0.2168], ["Si", 0.1667, 0.8333, 0.2168], ["Si", 0.0, 0.0, 0.2168], ["Si", 0.1667, 0.3333, 0.2168], ["Si", 0.3333, 0.6667, 0.2168], ["Si", 0.3333, 0.1667, 0.2168], ["Si", 0.5, 0.5, 0.2168], ["Si", 0.6667, 0.8333, 0.2168], ["Si", 0.5, 1.0, 0.2168], ["Si", 0.6667, 0.3333, 0.2168], ["Si", 0.8333, 0.6667, 0.2168], ["Si", 0.8333, 0.1667, 0.2168], ["C", 0.1667, 0.6667, 0.2304], ["C", 0.3333, 0.0, 0.2304], ["C", 0.1667, 0.1667, 0.2304], ["C", 0.3333, 0.5, 0.2304], ["C", 0.5, 0.8333, 0.2304], ["C", 0.5, 0.3333, 0.2304], ["C", 0.6667, 0.6667, 0.2304], ["C", 0.8333, 0.0, 0.2304], ["C", 0.6667, 0.1667, 0.2304], ["C", 0.8333, 0.5, 0.2304], ["C", 0.0, 0.8333, 0.2304], ["C", 0.0, 0.3333, 0.2304], ["H", 0.1667, 0.6667, 0.2535], ["H", 0.3333, 0.0, 0.2535], ["H", 0.1667, 0.1667, 0.2535], ["H", 0.3333, 0.5, 0.2535], ["H", 0.5, 0.8333, 0.2535], ["H", 0.5, 0.3333, 0.2535], ["H", 0.6667, 0.6667, 0.2535], ["H", 0.8333, 0.0, 0.2535], ["H", 0.6667, 0.1667, 0.2535], ["H", 0.8333, 0.5, 0.2535], ["H", 0.0, 0.8333, 0.2535], ["H", 0.0, 0.3333, 0.2535], ["O", 0.9647, 0.6406, 0.6711], ["O", 0.4077, 0.6934, 0.7198], ["O", 0.1926, 0.056, 0.9234], ["O", 0.2486, 0.9596, 0.769], ["O", 0.4661, 0.842, 0.6708], ["O", 0.8346, 0.9548, 0.7475], ["O", 0.5815, 0.1953, 0.7651], ["O", 0.8208, 0.1547, 0.965], ["O", 0.506, 0.8212, 0.9185], ["Zr", 0.7408, 0.4739, 0.8631], ["Si", 0.8903, 0.6761, 0.9268], ["O", 0.9763, 0.9964, 0.6246], ["O", 0.2139, 0.7163, 0.8558], ["O", 0.1358, 0.4637, 0.921], ["O", 0.6703, 0.4012, 0.7067], ["Si", 0.0013, 0.4832, 0.9312], ["O", 0.3617, 0.2019, 0.9667], ["Si", 0.711, 0.8849, 0.7723], ["Si", 0.3319, 0.5092, 0.638], ["O", 0.5066, 0.9662, 0.9667], ["O", 0.135, 0.8015, 0.625], ["O", 0.2673, 0.8603, 0.9054], ["Si", 0.6302, 0.7987, 0.9014], ["Si", 0.3683, 0.6905, 0.6866], ["Si", 0.9226, 0.4139, 0.7404], ["O", 0.3774, 0.1269, 0.7228], ["O", 0.6445, 0.3696, 0.6263], ["O", 0.5806, 0.7245, 0.7628], ["O", 0.7827, 0.9391, 0.9118], ["Si", 0.5011, 0.2416, 0.9458], ["O", 0.0848, 0.2518, 0.7341], ["Si", 0.2768, 0.8773, 0.8708], ["O", 0.11, 0.3021, 0.7926], ["O", 0.0668, 0.9268, 0.8122], ["Si", 0.4601, 0.608, 0.7416], ["O", 0.5255, 0.5323, 0.7209], ["O", 0.1663, 0.3274, 0.9655], ["O", 0.3658, 0.5491, 0.6711], ["Si", 0.2507, 0.0759, 0.7463], ["O", 0.5867, 0.6391, 0.914], ["O", 0.0358, 0.1719, 0.9201], ["O", 0.0972, 0.9902, 0.7298], ["Si", 0.1946, 0.3134, 0.7618], ["O", 0.2944, 0.1462, 0.6254], ["O", 0.951, 0.844, 0.9188], ["Si", 0.0569, 0.6173, 0.696], ["O", 0.835, 0.2567, 0.7964], ["O", 0.6502, 0.09, 0.8952], ["O", 0.5003, 0.5049, 0.9643], ["Si", 0.0079, 0.3735, 0.796], ["O", 0.4758, 0.4885, 0.6255], ["Si", 0.615, 0.0948, 0.8616], ["O", 0.4375, 0.9843, 0.8582], ["O", 0.9906, 0.4733, 0.9657], ["Si", 0.1084, 0.8503, 0.7871], ["O", 0.6203, 0.7907, 0.8664], ["Zr", 0.5833, 0.2042, 0.7203], ["O", 0.3405, 0.6493, 0.6229], ["Si", 0.6634, 0.5475, 0.7041], ["O", 0.8504, 0.0041, 0.6751], ["O", 0.3283, 0.0046, 0.6669], ["O", 0.4441, 0.091, 0.9295], ["O", 0.3268, 0.3952, 0.9182], ["Si", 0.0925, 0.6476, 0.831], ["O", 0.0218, 0.6396, 0.9245], ["Si", 0.9176, 0.6759, 0.7403], ["O", 0.8874, 0.9, 0.8528], ["O", 0.6205, 0.5178, 0.8467], ["O", 0.3534, 0.6814, 0.9655], ["O", 0.6657, 0.2589, 0.853], ["Si", 0.7107, 0.167, 0.7725], ["O", 0.6514, 0.5602, 0.669], ["Si", 0.4747, 0.9943, 0.6623], ["O", 0.6943, 0.8597, 0.6261], ["O", 0.3222, 0.4815, 0.7581], ["O", 0.8346, 0.654, 0.961], ["O", 0.7361, 0.8617, 0.8069], ["O", 0.2679, 0.2131, 0.7646], ["O", 0.5067, 0.0119, 0.6275], ["O", 0.207, 0.66, 0.6816], ["Si", 0.026, 0.009, 0.9303], ["O", 0.9922, 0.5179, 0.6243], ["Si", 0.7358, 0.8956, 0.8414], ["O", 0.2044, 0.8747, 0.9615], ["Si", 0.8404, 0.0008, 0.6411], ["O", 0.4356, 0.2937, 0.6669], ["O", 0.0666, 0.7155, 0.7231], ["Si", 0.9886, 0.6596, 0.6372], ["O", 0.7119, 0.0363, 0.8436], ["Zr", 0.9818, 0.0626, 0.7126], ["O", 0.1472, 0.7345, 0.8012], ["O", 0.845, 0.5062, 0.7496], ["Si", 0.4989, 0.8211, 0.9529], ["Si", 0.2739, 0.9652, 0.9311], ["O", 0.8027, 0.2393, 0.7405], ["O", 0.9579, 0.7688, 0.769], ["Si", 0.287, 0.1319, 0.6613], ["Si", 0.01, 0.8613, 0.8439], ["O", 0.5963, 0.1118, 0.6834], ["O", 0.8397, 0.1432, 0.6262], ["O", 0.0424, 0.46, 0.7654], ["O", 0.8674, 0.3478, 0.9154], ["O", 0.9928, 0.0037, 0.9643], ["O", 0.1936, 0.3639, 0.6256], ["O", 0.7869, 0.5796, 0.9014], ["O", 0.1519, 0.119, 0.6779], ["O", 0.037, 0.4786, 0.8241], ["O", 0.1553, 0.9254, 0.8633], ["O", 0.8063, 0.6862, 0.7178], ["Si", 0.4928, 0.4859, 0.9294], ["Si", 0.5614, 0.4213, 0.6487], ["O", 0.6435, 0.2996, 0.966], ["O", 0.6426, 0.8233, 0.9661], ["O", 0.8514, 0.6674, 0.6238], ["O", 0.6474, 0.9964, 0.774], ["Zr", 0.8039, 0.1377, 0.9225], ["Si", 0.1697, 0.3398, 0.9311], ["O", 0.9563, 0.6764, 0.8423], ["O", 0.9826, 0.4519, 0.7078], ["O", 0.5434, 0.3686, 0.9226]]}, "definitions": "The barrier for holes is the channel's valence edge less the insulator's, and that for electrons is the insulator's conduction edge less the channel's. By our own rule, the glass's valence edge passes over one filled level for every 20 anions, which in oxides usually puts it 0.2 to 0.7 eV under the highest, and with nitrogen can put it further. Its conduction edge passes over up to as many empty levels that are spread over fewer than ten atoms.", "run_times": ["r²SCAN and HSE06 on the channel's crystal (8 atoms): 8 s on 16 vCPUs (Intel Xeon).", "melt, quench and vibrations of the glass with PET-MAD, 6 runs (114 atoms): 2,374 to 2,482 s each on 4 vCPUs (AMD EPYC).", "r²SCAN relaxation of the glass in the DFT code, 6 runs (114 atoms): 124 to 277 s each on 16 vCPUs (AMD EPYC, Intel Xeon).", "levels of the glass in the DFT code, once with HSE06 and twice with dielectric-dependent PBE0, 6 runs (114 atoms): 188 to 464 s each on 16 vCPUs (AMD EPYC, Intel Xeon).", "melt and quench of the insulator on the channel with PET-MAD, 10 runs (288 atoms): 868 to 1,802 s each on 16 vCPUs (AMD EPYC, Intel Xeon).", "r²SCAN relaxation of the stack in the DFT code, 10 runs (384 atoms): 182 to 245 s each on 16 vCPUs (AMD EPYC)."]}